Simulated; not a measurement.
{"formula": "GeSeS", "space_group": "Pmm2", "property": "electric field gradients and quadrupole couplings", "method": {"name": "r²SCAN+rVV10", "program": "dft", "known_error": "In our tests on 74 crystals, 83 quadrupole couplings of various elements lay typically 10% from the measured ones, and within 25% four times in five, though small ones can be far off."}, "notes": ["The gradients are for atoms at rest. Vzz is the tensor's principal value of largest size. A coupling is the size of eQVzz/h, for the isotope's tabulated quadrupole moment Q (Stone, IAEA, INDC(NDS)-0833, 2021)."], "caution": "The crystal's structure or ground state is in some doubt; see the notes after the results.", "values": {"sites": {"Ge": {"Vzz_1e21_V_per_m2": -0.52, "asymmetry": 0.45, "isotope": "73Ge", "quadrupole_coupling_size_MHz": 2.49, "highest_NQR_line_MHz": 0.407}, "Se": {"Vzz_1e21_V_per_m2": -49.2, "asymmetry": 0.33}, "S": {"Vzz_1e21_V_per_m2": -19.8, "asymmetry": 0.5, "Vzz_axis": "along b", "isotope": "33S", "quadrupole_coupling_size_MHz": 33.2, "highest_NQR_line_MHz": 17.3}}}, "structure": {"cell": {"a": 3.516, "b": 3.622, "c": 5.722}, "sites": [["Ge", "1a", 0, 0, 0], ["Se", "1b", 0, 0.5, 0.265], ["S", "1c", 0.5, 0, 0.7539]], "relaxed_in": "r²SCAN+rVV10", "starting_structure": "a calculated one from the Alexandria database"}, "ground_state": {"method": "r²SCAN+rVV10", "program": "dft", "energy_above_hull_meV_per_atom": 50, "magnetic_order": "none"}, "notes_on_the_results": {"notes": ["By Löwdin's projections, S's p orbital along the axis of Vzz holds 1.82 electrons, and the two across it 1.34 each on average. These counts move charge from anions to cations, so they compare only between sites with like neighbours, and to about 0.03 electron. In our tests such counts followed large changes of a gradient, but not always those of about 10%.", "The remaining notes are on the crystal's structure and ground state.", "The crystal's relaxation began in space group P1 with 3 atoms in the primitive cell, and ended within 0.03 Å of the higher symmetry of space group Pmm2.", "In r²SCAN+rVV10, a gap as narrow as this crystal's is often half the real one, or less."]}, "run_times": {"this_property": ["r²SCAN+rVV10 single point with electric field gradients (3 atoms, 480 k-points): 12 s on 4 vCPUs (AMD EPYC).", "r²SCAN+rVV10 single point (3 atoms, 480 k-points): 16 s on 4 vCPUs (AMD EPYC).", "Together these used 1.9 vCPU-minutes."]}}